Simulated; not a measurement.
{"formula": "Ca4TlPb3", "space_group": "P4/mmm", "property": "relaxed structure and formation energy", "method": {"name": "r²SCAN", "program": "our DFT code", "known_error": "On alloys and other crystals with few anions or none in our tests, it missed measured formation enthalpies by 0.05 eV per atom and volumes by 1.5% on average. Its competing phases and elements may have used any of our builds. Put on one zero, their energies agreed within 0.13 meV per atom in nine of ten, but about one magnetic run in fifty ended in another state."}, "notes": ["A learned potential took the relaxation's first steps, and DFT finished it. No distortion of lower symmetry was looked for, except any that an order of spins or orbitals brings, so the crystal may be unstable against one.", "The values with spin–orbit coupling rest on a further run, with no atom moved. All the others leave it out. In our tests on six compounds, our DFT code and VASP differed by 0.01 eV per atom on average in the coupling's effect on the formation energy.", "The hull is built from a list of measured and predicted phases of these elements, in the same method. Most of those were relaxed by a learned potential and then loosely by DFT, which in a few left the potential's cell as it was.", "Without spin–orbit coupling, which lowers free atoms of Tl, Pb, Bi and Po, the cohesive energy is too high.", "The states at the Fermi level are averaged over about 0.1 eV.", "A label such as Ca1 counts that element's sites, in the structure's order.", "The formation energy is relative to fcc Ca, hcp Tl and fcc Pb.", "Our list of phases has no other structure of this formula, so none was compared."], "structure": {"cell": {"a": 3.818, "c": 16.299}, "sites": [["Ca", "2g", 0, 0, 0.1188], ["Ca", "2g", 0, 0, 0.3698], ["Tl", "1c", 0.5, 0.5, 0], ["Pb", "1d", 0.5, 0.5, 0.5], ["Pb", "2h", 0.5, 0.5, 0.2406]], "relaxed_in": "r²SCAN", "before_relaxation": {"source": "a calculated one from the Alexandria database", "space_group": "P4/mmm", "cell": {"a": 3.805, "c": 16.728}, "sites": [["Ca", "2g", 0, 0, 0.118], ["Ca", "2g", 0, 0, 0.3707], ["Tl", "1c", 0.5, 0.5, 0], ["Pb", "1d", 0.5, 0.5, 0.5], ["Pb", "2h", 0.5, 0.5, 0.2408]]}}, "values": {"formation_energy_eV_per_atom": -0.61, "energy_above_hull_meV_per_atom": 16, "cohesive_energy_eV_per_atom": 2.97, "band_gap_eV": 0.0, "states_at_fermi_level_per_eV_per_atom": 0.41, "unenhanced_sommerfeld_coefficient_mJ_per_K2_per_mol_of_atoms": 0.97, "density_g_per_cm3": 6.89, "volume_Å3_per_atom": 29.71, "magnetic_order": "none", "formation_energy_with_spin_orbit_eV_per_atom": -0.652, "band_gap_with_spin_orbit_eV": 0.0, "states_at_fermi_level_with_spin_orbit_per_eV_per_atom": 0.4, "dimensions_of_bonding": 3, "is_polar": false, "nearest_neighbours_Å": {"Ca–Tl": 3.32, "Ca–Pb": 3.35}, "neighbours": {"Ca1": "4 Tl at 3.32 Å, 4 Pb at 3.35 Å and 5 Ca (4 at 3.82 and 1 at 3.87 Å)", "Ca2": "8 Pb (4 at 3.42 and 4 at 3.43 Å) and 4 Ca at 3.82 Å", "Tl": "8 Ca at 3.32 Å", "Pb1": "8 Ca at 3.43 Å and 4 Pb at 3.82 Å", "Pb2": "8 Ca (4 at 3.35 and 4 at 3.42 Å) and 4 Pb at 3.82 Å"}, "shortest_distances_of_other_pairs_Å": {"Tl–Tl": 3.82, "Tl–Pb": 3.92}, "lowest_mixture_of_other_formulas": [{"formula": "Ca3TlPb2", "space_group": "P-3m1", "share_of_atoms": 0.75, "formation_energy_eV_per_atom": -0.617, "structure_is_from": "Alexandria"}, {"formula": "CaPb", "space_group": "P4/mmm", "share_of_atoms": 0.25, "formation_energy_eV_per_atom": -0.656, "structure_is_from": "the Materials Project"}], "energy_above_that_mixture_meV_per_atom": 16}, "notes_on_the_results": {"notes": ["The relaxed crystal is itself among the listed phases, one from Alexandria.", "No moments survive from a start with parallel spins."]}, "run_times": {"relaxation_and_ground_state": ["The learned potential PET-MAD, first guess at the structure, which DFT may not use (8 atoms): 19 s on 4 vCPUs (AMD EPYC).", "Our DFT code, r²SCAN single point, 4 runs (8 atoms): from 7 s (243 k-points, light settings) to 18 s (507 k-points) on 4 vCPUs (Intel Xeon), summing to 43 s.", "Our DFT code, r²SCAN relaxation (8 atoms, 196 k-points, 4 steps): 17 s on 4 vCPUs (Intel Xeon).", "Our DFT code, r²SCAN relaxation (8 atoms, 507 k-points, 5 steps): 16 s on 16 vCPUs (Intel Xeon).", "Our DFT code, r²SCAN single point with band energies (8 atoms, 200 k-points, bands at 111 k-points): 23 s on 16 vCPUs (Intel Xeon).", "Our DFT code, r²SCAN single point with density of states (8 atoms, 98 k-points, 784-point k-mesh for the density of states): 28 s on 4 vCPUs (Intel Xeon).", "Our DFT code, r²SCAN+SOC single point with density of states (8 atoms, 98 k-points, 784-point k-mesh for the density of states): 25 s on 16 vCPUs (Intel Xeon).", "Together these used 24 vCPU-minutes."]}}